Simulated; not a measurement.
{"formula": "Sr2CoTaO6", "space_group": "Fm-3m", "property": "band gap under pressure", "method": {"name": "r²SCAN+U (U = 2.3 eV on Co), from cells of slightly less and more volume with the shape and atoms relaxed, at 0 K", "program": "dft", "known_error": "In our tests of r²SCAN on nine mostly stiff crystals without moments, the gap's dE/d ln V was on average 1.0 eV from the measured one and its dE/dP 7 meV per GPa, though a soft crystal's error per GPa can be many times that."}, "notes": ["The slopes leave out spin–orbit coupling, which can change them.", "The remaining notes are on the crystal's structure and ground state.", "In a compound of low-spin Fe, Co or Ni without moments, the gap in r²SCAN+U can be too wide as well as too narrow."], "caution": "Some of these results are doubtful; see the notes after them.", "values": {"gap_slope_with_pressure_meV_per_GPa": 19.8, "gap_slope_with_log_volume_eV": -3.77, "least_direct_gap_slope_with_log_volume_eV": null, "hydrostatic_bulk_modulus_GPa": 191}, "structure": {"cell": {"a": 7.773}, "sites": [["Sr", "8c", 0.25, 0.25, 0.25], ["Co", "4a", 0, 0, 0], ["Ta", "4b", 0.5, 0.5, 0.5], ["O", "24e", 0.2464, 0, 0]], "relaxed_in": "r²SCAN+U (U = 2.3 eV on Co)", "starting_structure": "a calculated one from the Open Quantum Materials Database"}, "ground_state": {"method": "r²SCAN+U", "program": "dft", "energy_above_hull_meV_per_atom": 0, "band_gap_eV": 2.59, "band_gap_with_spin_orbit_eV": 2.57, "magnetic_order": "none"}, "notes_on_the_results": {"notes": ["With 2% less and more volume (steps of 0.02 in ln V), and the shape and atoms relaxed, the pressure changes by +3.99 and −3.64 GPa, which is a bulk modulus of 191 GPa.", "The r²SCAN+U gap changes by +73 meV when squeezed and by −78 meV when stretched, so dE/d ln V is −3.77 eV and dE/dP is 19.8 meV per GPa.", "The least direct gap changes by +74 meV when squeezed and by −84 meV when stretched. Those make no single slope. The squeezed side alone gives a dE/d ln V of −3.70 eV and the stretched side −4.19, and neither counts as a result."]}, "run_times": {"this_property": ["r²SCAN+U relaxation in a fixed cell, 3 runs (10 atoms, 7×7×7 k-mesh): from 6 s (1 step) to 10 s (3 steps) on 4 vCPUs (AMD EPYC), summing to 26 s.", "r²SCAN+U single point with band energies, 3 runs (10 atoms, 7×7×7 k-mesh): from 4 s (bands at 21 k-points) to 4 s (bands at 20 k-points) on 4 vCPUs (AMD EPYC), summing to 12 s.", "Together these used 2.5 vCPU-minutes."]}}